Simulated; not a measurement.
{"series": "on β-Si₃N₄(0001) with 6.0 NH₂ and 6.0 NH per nm²: first BCl₃ binds at N–H and loses Cl as HCl; then NH₃ replaces the grafted group's Cl with NH₂, releasing HCl (twice); and in this step SiH₂L₂ binds at the grafted group's N–H and loses L as HL", "what_changes": "the ligand L", "about": "These values are gathered from the members' own records, and the series may have further members that aren't given here. A pair of members is compared in the methods that have both. The methods disagree on it if two put it in opposite orders, each by more than any stated margin, and it's otherwise too close to tell if one is within that margin. Signs are counted likewise. A percentage is null where the mean size is within the margin. Agreement between methods doesn't show that they're right.", "quantities": [{"quantity": "the saddle's energy from the gas, in eV", "methods_and_checks": ["Plane-wave PAW DFT on slabs in VASP 6.6.1, with no zero-point terms. A learned potential proposed the structures, r²SCAN+rVV10 converged them, and any other method is a single point on those. This sort of step missed our check against measurements. Against 4 measured apparent activation energies, of silanes with silica's OH and of water with Al–CH₃, with zero-point terms added, r²SCAN+rVV10 was off by 0.27 eV on average (31% of their mean size), and too low in 2. On the same structures the error was 0.26 eV (30%) in HSE06-D3(BJ), 0.28 eV (33%) in rev-vdW-DF2, 0.48 eV (56%) in RPBE. Of 5 differences over 0.3 eV between those cases, r²SCAN+rVV10 had the right sign in 3, and was off by 0.45 eV (55%) on average. One reference was measured in supercritical CO₂, and one is our slope through two measured rates. No barrier of a metal precursor, or on a nitride, was checked. As a rough test of energies, one molecule's ligand exchanges in r²SCAN+rVV10 released this share of a whole cycle's measured heat, which includes the film's condensation: 72% for Al₂O₃. These checks, and any counts of repeated searches, are from calculations in our DFT code, another code. On our DFT code's structures for 81 cases, VASP's barriers and energies differed from that code's by a mean 0.016 eV in r²SCAN+rVV10 (1.4% of their mean size), by 0.009 eV or less in HSE06-D3(BJ) and RPBE (under 1%), and by 0.031 eV in rev-vdW-DF2 (3%). In the 38 quickest of 64 cases that were repeated whole, r²SCAN+rVV10's values differed by a median 0.013 eV (1%). But three of those searches ended with another path or site, and had values up to fourfold, or 1.5 eV, apart. RPBE has no dispersion term, so can put a state that dispersion binds, as it does a large adsorbed molecule, far too high. The methods' agreement is therefore also counted without it."], "members": [{"member": "Cl", "r²SCAN+rVV10": -0.21, "HSE06-D3(BJ)": -0.23, "rev-vdW-DF2": -0.17, "RPBE": 0.55}, {"member": "I", "note": "Its own record lists a doubt. Its saddle is very loose, or another motion's.", "r²SCAN+rVV10": -0.3, "HSE06-D3(BJ)": -0.38, "rev-vdW-DF2": -0.26, "RPBE": 0.42}], "agreement": {"margin": 0.03, "all methods but RPBE": {"on_each_member's_sign": {"agree": 2, "disagree": 0}, "on_each_pair's_order": {"agree": 1, "disagree": 0}}, "all methods": {"on_each_member's_sign": {"agree": 0, "disagree": 2}, "on_each_pair's_order": {"agree": 1, "disagree": 0}}, "HSE06-D3(BJ) against r²SCAN+rVV10": {"on_each_member's_sign": {"agree": 2, "disagree": 0}, "on_each_pair's_order": {"agree": 1, "disagree": 0}, "mean_difference": -0.05, "mean_absolute_difference_as_percent_of_the_mean_size": 19.6, "mean_absolute_difference_in_changes_between_members_as_percent_of_their_mean_size": 66.7}, "rev-vdW-DF2 against r²SCAN+rVV10": {"on_each_member's_sign": {"agree": 2, "disagree": 0}, "on_each_pair's_order": {"agree": 1, "disagree": 0}, "mean_difference": 0.04, "mean_absolute_difference_as_percent_of_the_mean_size": 15.7, "mean_absolute_difference_in_changes_between_members_as_percent_of_their_mean_size": 0.0}, "RPBE against r²SCAN+rVV10": {"on_each_member's_sign": {"agree": 0, "disagree": 2}, "on_each_pair's_order": {"agree": 1, "disagree": 0}, "mean_difference": 0.74, "mean_absolute_difference_as_percent_of_the_mean_size": 290.2, "mean_absolute_difference_in_changes_between_members_as_percent_of_their_mean_size": 44.4}}}, {"quantity": "the adsorption energy, in eV", "methods_and_checks": ["Plane-wave PAW DFT on slabs in VASP 6.6.1, with no zero-point terms. A learned potential proposed the structures, r²SCAN+rVV10 converged them, and any other method is a single point on those. This sort of step missed our check against measurements. Against 4 measured apparent activation energies, of silanes with silica's OH and of water with Al–CH₃, with zero-point terms added, r²SCAN+rVV10 was off by 0.27 eV on average (31% of their mean size), and too low in 2. On the same structures the error was 0.26 eV (30%) in HSE06-D3(BJ), 0.28 eV (33%) in rev-vdW-DF2, 0.48 eV (56%) in RPBE. Of 5 differences over 0.3 eV between those cases, r²SCAN+rVV10 had the right sign in 3, and was off by 0.45 eV (55%) on average. One reference was measured in supercritical CO₂, and one is our slope through two measured rates. No barrier of a metal precursor, or on a nitride, was checked. As a rough test of energies, one molecule's ligand exchanges in r²SCAN+rVV10 released this share of a whole cycle's measured heat, which includes the film's condensation: 72% for Al₂O₃. These checks, and any counts of repeated searches, are from calculations in our DFT code, another code. On our DFT code's structures for 81 cases, VASP's barriers and energies differed from that code's by a mean 0.016 eV in r²SCAN+rVV10 (1.4% of their mean size), by 0.009 eV or less in HSE06-D3(BJ) and RPBE (under 1%), and by 0.031 eV in rev-vdW-DF2 (3%). In the 38 quickest of 64 cases that were repeated whole, r²SCAN+rVV10's values differed by a median 0.013 eV (1%). But three of those searches ended with another path or site, and had values up to fourfold, or 1.5 eV, apart. RPBE has no dispersion term, so can put a state that dispersion binds, as it does a large adsorbed molecule, far too high. The methods' agreement is therefore also counted without it."], "members": [{"member": "Cl", "r²SCAN+rVV10": -0.67, "HSE06-D3(BJ)": -0.74, "rev-vdW-DF2": -0.63, "RPBE": 0.18}, {"member": "I", "note": "Its own record lists a doubt.", "r²SCAN+rVV10": -0.81, "HSE06-D3(BJ)": -0.95, "rev-vdW-DF2": -0.75, "RPBE": 0.24}], "agreement": {"margin": 0.03, "all methods but RPBE": {"on_each_member's_sign": {"agree": 2, "disagree": 0}, "on_each_pair's_order": {"agree": 1, "disagree": 0}}, "all methods": {"on_each_member's_sign": {"agree": 0, "disagree": 2}, "on_each_pair's_order": {"agree": 0, "disagree": 1}}, "HSE06-D3(BJ) against r²SCAN+rVV10": {"on_each_member's_sign": {"agree": 2, "disagree": 0}, "on_each_pair's_order": {"agree": 1, "disagree": 0}, "mean_difference": -0.105, "mean_absolute_difference_as_percent_of_the_mean_size": 14.2, "mean_absolute_difference_in_changes_between_members_as_percent_of_their_mean_size": 50.0}, "rev-vdW-DF2 against r²SCAN+rVV10": {"on_each_member's_sign": {"agree": 2, "disagree": 0}, "on_each_pair's_order": {"agree": 1, "disagree": 0}, "mean_difference": 0.05, "mean_absolute_difference_as_percent_of_the_mean_size": 6.8, "mean_absolute_difference_in_changes_between_members_as_percent_of_their_mean_size": 14.3}, "RPBE against r²SCAN+rVV10": {"on_each_member's_sign": {"agree": 0, "disagree": 2}, "on_each_pair's_order": {"agree": 0, "disagree": 1}, "mean_difference": 0.95, "mean_absolute_difference_as_percent_of_the_mean_size": 128.4, "mean_absolute_difference_in_changes_between_members_as_percent_of_their_mean_size": 142.9}}}, {"quantity": "the reaction energy, in eV", "methods_and_checks": ["Plane-wave PAW DFT on slabs in VASP 6.6.1, with no zero-point terms. A learned potential proposed the structures, r²SCAN+rVV10 converged them, and any other method is a single point on those. This sort of step missed our check against measurements. Against 4 measured apparent activation energies, of silanes with silica's OH and of water with Al–CH₃, with zero-point terms added, r²SCAN+rVV10 was off by 0.27 eV on average (31% of their mean size), and too low in 2. On the same structures the error was 0.26 eV (30%) in HSE06-D3(BJ), 0.28 eV (33%) in rev-vdW-DF2, 0.48 eV (56%) in RPBE. Of 5 differences over 0.3 eV between those cases, r²SCAN+rVV10 had the right sign in 3, and was off by 0.45 eV (55%) on average. One reference was measured in supercritical CO₂, and one is our slope through two measured rates. No barrier of a metal precursor, or on a nitride, was checked. As a rough test of energies, one molecule's ligand exchanges in r²SCAN+rVV10 released this share of a whole cycle's measured heat, which includes the film's condensation: 72% for Al₂O₃. These checks, and any counts of repeated searches, are from calculations in our DFT code, another code. On our DFT code's structures for 81 cases, VASP's barriers and energies differed from that code's by a mean 0.016 eV in r²SCAN+rVV10 (1.4% of their mean size), by 0.009 eV or less in HSE06-D3(BJ) and RPBE (under 1%), and by 0.031 eV in rev-vdW-DF2 (3%). In the 38 quickest of 64 cases that were repeated whole, r²SCAN+rVV10's values differed by a median 0.013 eV (1%). But three of those searches ended with another path or site, and had values up to fourfold, or 1.5 eV, apart. RPBE has no dispersion term, so can put a state that dispersion binds, as it does a large adsorbed molecule, far too high. The methods' agreement is therefore also counted without it."], "members": [{"member": "Cl", "r²SCAN+rVV10": 0.13, "HSE06-D3(BJ)": 0.08, "rev-vdW-DF2": 0.12, "RPBE": 0.41}, {"member": "I", "note": "Its own record lists a doubt.", "r²SCAN+rVV10": -0.04, "HSE06-D3(BJ)": -0.06, "rev-vdW-DF2": -0.02, "RPBE": 0.33}], "agreement": {"margin": 0.03, "all methods but RPBE": {"on_each_member's_sign": {"agree": 1, "disagree": 0, "too_close_to_tell": 1}, "on_each_pair's_order": {"agree": 1, "disagree": 0}}, "all methods": {"on_each_member's_sign": {"agree": 1, "disagree": 1}, "on_each_pair's_order": {"agree": 1, "disagree": 0}}, "HSE06-D3(BJ) against r²SCAN+rVV10": {"on_each_member's_sign": {"agree": 2, "disagree": 0}, "on_each_pair's_order": {"agree": 1, "disagree": 0}, "mean_difference": -0.035, "mean_absolute_difference_as_percent_of_the_mean_size": 41.2, "mean_absolute_difference_in_changes_between_members_as_percent_of_their_mean_size": 17.6}, "rev-vdW-DF2 against r²SCAN+rVV10": {"on_each_member's_sign": {"agree": 1, "disagree": 0, "too_close_to_tell": 1}, "on_each_pair's_order": {"agree": 1, "disagree": 0}, "mean_difference": 0.005, "mean_absolute_difference_as_percent_of_the_mean_size": 17.6, "mean_absolute_difference_in_changes_between_members_as_percent_of_their_mean_size": 17.6}, "RPBE against r²SCAN+rVV10": {"on_each_member's_sign": {"agree": 1, "disagree": 1}, "on_each_pair's_order": {"agree": 1, "disagree": 0}, "mean_difference": 0.325, "mean_absolute_difference_as_percent_of_the_mean_size": 382.4, "mean_absolute_difference_in_changes_between_members_as_percent_of_their_mean_size": 52.9}}}]}